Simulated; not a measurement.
{"fragment": "H", "formula": "H", "covered_by": "CO*, 4 in the cell, or 4.0 a nm²", "face": "Rh(111)", "about": "Part of a network of reactions for the thermal atomic layer deposition of Rh on itself. The slab was cut from the crystal at rev-vdW-DF2's lattice (a = 3.811 Å), and is 6.6 Å thick, with its lowest 50% of atoms held. In rev-vdW-DF2's tests of this slab with Cl, CO and an adatom, a finer k-mesh than the energies' moved an energy of adsorption by up to 0.01 eV (0.6%), a wider cell (where the site was the same) by 0.04 eV (2.1%), and more held layers by 0.06 eV (3.0%), where the percentages are of those energies' mean size. The clean slab has no moment in rev-vdW-DF2, but r²SCAN+rVV10 has a magnetic state that is 3 meV an atom lower, which isn't used.", "method": "Plane-wave PAW DFT in our DFT code. rev-vdW-DF2 made the structures and vibrations, from starts that learned potentials proposed, and r²SCAN+rVV10, optB88-vdW and RPBE are single points on those structures. optB88-vdW is close kin to rev-vdW-DF2, so their agreement shows little. RPBE has no dispersion, so it binds large fragments too weakly, to the slab and to each other. A star marks what is adsorbed. Energies are electronic, with no zero-point energy unless they say so. PET-MAD ran with D3 dispersion. The slab is Rh64, with its lowest 32 atoms held, in a cell of 1.01 nm² by 22.5 Å, with a dipole correction. Its k-mesh is 2×2 shifted for structures and 3×3 shifted for energies, which are extrapolated from a Gaussian smearing of 0.2 eV. Each energy had a search for lower electronic states. rev-vdW-DF2's also tested for a magnet, and the other methods have spin only where it found one. In a bond or a structure the slab's atoms are marked (s) and the layer's (l), and z is from the slab's highest atom under the layer alone. Atoms count as bonded within 1.22 times the sum of their covalent radii plus 0.1 Å, and hollows of different stacking aren't told apart. Wavenumbers are with the slab held still, so by the reduced mass the stretch of a bond to one of its atoms is too low, by up to about half where that atom is much the lighter. The layer is held still too, so the stretch of a heavy atom's bond to one of its light atoms can be several times too low. The layer's copies are spectators, and whatever the equation names is added to them. Every structure has that same count, which stay whole on the slab but are arranged anew, and its energy is taken against the layer alone, as its own search arranged it, which needn't be the lowest way. What is added can squeeze the spectators into the rest of a small cell, which can cost more than on a wide face at this coverage. Only a metal atom that is added, bare or in a complex, may bond to spectators, and not if one of its ligands is their like. Any other bond to one counts as another species, and so as another step. Whether such a layer would form, or last at a process's temperature, isn't tested here.", "the_layer_alone_in_rev-vdW-DF2": {"copies_by_their_bonds": {"C to 3 Rh": 4}}, "known_errors": ["Against 9 binding energies of H, O and small molecules on Ru, Rh and Ir, derived from measurements, the mean absolute error was 0.33 eV (29% of the mean size) in rev-vdW-DF2, 0.49 (43%) in r²SCAN+rVV10, 0.33 (29%) in optB88-vdW and 0.29 (25%) in RPBE. In rev-vdW-DF2, all of them were too strong. RPBE's error is mostly that of NH₃ and two alkanes, which it binds too weakly or not at all. In rev-vdW-DF2, 7 differences between them of over 0.2 eV (0.61 on average) were 25% off, and 100% had the right sign. So rev-vdW-DF2 missed our pass mark (0.2 eV and 25%, with differences under 50% off and 85% right in sign). Trends between faces are barely tested. No measured case had a halogen, a precursor or a large ligand, or was on Mo or a compound.", "That check is of clean faces. Among spectators only two values were checked, water's binding among O on Ru and CO's barrier to burning among O on Rh (with 0.44 of a layer, against the measured 0.5), and the mean absolute error was 0.18 eV (20% of the mean size) in rev-vdW-DF2, 0.33 (37%) in r²SCAN+rVV10, 0.18 (21%) in optB88-vdW and 0.27 (30%) in RPBE. These are too few for a pass.", "A lower arrangement may exist. A fragment that is no step's reactant has seldom had such a start.", "Of 161 random states and tops on covered faces, a search twice as long from another seed found one lower by over 0.1 eV for 29 (18%), by 1.12 eV at most, and only a higher one for 25. It found one for 1 of the 2 that had none.", "In 14 random cases with no spin in the narrower cells, VASP's r²SCAN+rVV10 gave the saddles' heights over their two ends within 0.008 eV of this program's on average (1.0% of their mean size), and 0.04 eV at worst."], "search": "The learned potential PET-MAD relaxed 56 starts, and then 48 changes to the lowest. Another learned potential relaxed the lowest again. DFT relaxed 5 of the proposed structures.", "reaction": "0.5 H2(g) → H*", "its_energy_eV": {"covered": {"rev-vdW-DF2": -0.5, "r²SCAN+rVV10": -0.62, "optB88-vdW": -0.43, "RPBE": -0.33, "range": "0.29 eV, 62% of their mean size (0.19 eV without RPBE)", "signs": "agree"}, "clean": {"rev-vdW-DF2": -0.52, "r²SCAN+rVV10": -0.64, "optB88-vdW": -0.46, "RPBE": -0.37}}, "rise_from_the_clean_face_eV": {"rev-vdW-DF2": 0.02, "r²SCAN+rVV10": 0.02, "optB88-vdW": 0.03, "RPBE": 0.04, "range": "0.02 eV, of values near zero (0.01 eV without RPBE)", "signs": "too near zero to tell"}, "in_rev-vdW-DF2": {"bonded": "H to 3 Rh", "bonded_on_the_clean_face": "H to 3 Rh", "bonds_to_the_slab_Å": {"H1–Rh(s)": [1.84, 1.86, 1.86]}, "bader_charge_e": -0.14, "work_function_eV": {"the_layer_alone": 6.57, "with_it": 6.57}, "wavenumbers_cm-1": "689 737 1141", "to_the_nearest_spectators_Å": ["H1–C(l) 3.14", "H1–C(l) 3.16", "H1–C(l) 4.12"], "structure_Å": "H1 0.00 0.00 1.00; Rh(s) 1.36 0.79 0.01; Rh(s) 0.01 -1.53 -0.06; Rh(s) -1.35 0.79 0.02; C(l) -2.69 1.57 1.38; C(l) 2.72 1.57 1.38; C(l) -2.69 -3.11 1.35"}, "run_times": ["a search for a fragment's layers with the learned potential PET-MAD (104 atoms): 1,546 s on 16 vCPUs (AMD EPYC).", "anneals by molecular dynamics, and relaxations with a learned potential, and not DFT (72 atoms): 79 s on one shared H100.", "relaxations with a learned potential, and not DFT, 2 runs (72 to 73 atoms): 1 to 2 s each on one shared H100.", "rev-vdW-DF2 relaxation of a slab in our DFT code, 9 runs (72 to 73 atoms): 45 to 167 s each on 16 vCPUs (AMD EPYC, Intel Xeon).", "rev-vdW-DF2 single point on a slab in our DFT code, with a search for lower electronic states, 4 runs (72 to 73 atoms): 38 to 303 s each on 16 vCPUs (AMD EPYC, Intel Xeon).", "a search for a fragment's poses with the learned potential PET-MAD (65 atoms): 43 s on 16 vCPUs (AMD EPYC).", "a search for a fragment's poses among spectators with the learned potential PET-MAD (73 atoms): 188 s on 16 vCPUs (AMD EPYC).", "r²SCAN+rVV10 single point on a slab in our DFT code, with a search for lower electronic states, 2 runs (72 to 73 atoms): 133 to 355 s each on 16 vCPUs (AMD EPYC, Intel Xeon).", "optB88-vdW single point on a slab in our DFT code, with a search for lower electronic states, 2 runs (72 to 73 atoms): 47 to 73 s each on 16 vCPUs (AMD EPYC, Intel Xeon).", "RPBE single point on a slab in our DFT code, with a search for lower electronic states, 2 runs (72 to 73 atoms): 69 to 70 s each on 16 vCPUs (AMD EPYC, Intel Xeon).", "rev-vdW-DF2 force constants of an adsorbate by finite differences in our DFT code (73 atoms): 71 s on 16 vCPUs (AMD EPYC)."]}